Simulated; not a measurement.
{"formula": "InSe", "space_group": "R3m", "property": "relaxed structure and ground state", "method": {"name": "r²SCAN+D3", "program": "dft", "in_general": "The crystal is relaxed with density functional theory in a plane-wave PAW code, using r²SCAN+D3, with spin. That is r²SCAN, a meta-GGA functional, with the D3(BJ) correction for dispersion forces. DFT starts from a learned potential's guess (PET-MAD or PET-OMat) where that lies near the starting structure, and from the starting structure too where the guess goes far. A few collinear magnetic orders are tried wherever a moment survives, and the relaxation keeps the starting symmetry unless such an order lowers it. All this is at 0 K, for perfectly ordered crystals, without zero-point energy, spin–orbit coupling or a Hubbard U. D3 adds an attraction between pairs of atoms, whose strength goes by their elements and their numbers of neighbours. It is used with Becke–Johnson damping and without its three-body term. D4 has one, but its pair terms differ too, since they depend on charges and have other fitted numbers. In the binding between layers, chains or molecules, that difference outweighed the triples in about half of 38 crystals that we compared. For some elements the pairs' strength can change abruptly with the number of neighbours, which put steps of up to 75 meV per atom in the energies of their measured crystals as we scaled the cells. Such steps turned up with Cr, Mn, Fe, Co, Ni, Ge, Mo, Tc, Ru, Pd, In, Sn, W, Re, Tl and Pb, though seldom with some of them."}, "notes": ["The dispersion term of r²SCAN+D3 can change abruptly with an atom's number of neighbours. As we scaled measured crystals' cells, this put steps of up to 5 meV per atom in the energies of some with In. We didn't check this crystal or its elements' references for such a step. One could make its cell and energy wrong."], "values": {"volume_Å3_per_atom": 29.55, "density_g_per_cm3": 5.44, "formation_energy_eV_per_atom": -0.665, "band_gap_eV": 0.83, "least_direct_gap_eV": 0.83, "magnetic_order": "none"}, "structure": {"cell": {"a": 4.022, "c": 25.306}, "sites": [["In", "3a", 0, 0, 0], ["In", "3a", 0, 0, 0.1101], ["Se", "3a", 0, 0, 0.2834], ["Se", "3a", 0, 0, 0.4933]], "relaxed_in": "r²SCAN+D3", "starting_structure": "a calculated one from the Materials Project", "before_relaxation": {"space_group": "R3m", "cell": {"a": 4.047, "c": 25.826}, "sites": [["In", "3a", 0, 0, 0], ["In", "3a", 0, 0, 0.1085], ["Se", "3a", 0, 0, 0.2845], ["Se", "3a", 0, 0, 0.4906]]}}, "notes_on_the_results": {"notes": ["Relaxed InSe: space group R3m, 4 atoms in the primitive cell, 29.55 Å³ per atom, 5.44 g/cm³", "Neighbours: In1 has 3 Se at 2.64 Å and 1 In at 2.79 Å [InSe₃, with angles of 99°]. In2 has 3 Se at 2.64 Å and 1 In at 2.79 Å [InSe₃, with angles of 99°]. Se1 has 3 In at 2.64 Å. Se2 has 3 In at 2.64 Å.", "The strongest bonds, judged by their lengths, form layers, and the shortest contact between those is Se–Se at 3.89 Å.", "Formation energy: −0.665 eV per atom, from fcc In (space group Fm-3m, not its usual form) and trigonal Se (space group P3_121).", "Magnetism: no moments survive from a start with parallel spins.", "Band gap (r²SCAN+D3): 0.83 eV, direct, at the zone-boundary point k = (0, 0, 1.5). Here k is in the reciprocal axes of the conventional cell."]}, "run_times": {"this_calculation": ["r²SCAN+D3 single point (4 atoms, 100 k-points, spin-polarised): 5 s on 4 vCPUs (AMD EPYC).", "r²SCAN+D3 relaxation, 2 runs (4 atoms): 7 s (100 k-points, 7 steps) and 14 s (392 k-points, 4 steps) on 4 vCPUs (AMD EPYC).", "r²SCAN+D3 single point with band energies, 2 runs (4 atoms, 242 k-points): 5 s (bands at 16 k-points) and 10 s (bands at 150 k-points) on 4 vCPUs (AMD EPYC).", "s-dftd3, D3 dispersion energies at several volumes (4 atoms): 1 s on 4 vCPUs (AMD EPYC).", "Together these used 2.8 vCPU-minutes."]}}